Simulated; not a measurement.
{"reaction": "TeH(nPr) → TeH + nPr", "what": "Loss of nPr from hydrido(propyl)tellurium as a radical, in the gas", "ligands": {"nPr": "propyl"}, "about": "Each species is calculated as one uncharged molecule in vacuum, in its lowest form found, whatever its form in a real solid, liquid or vapour. Molecules are chosen to fill series, and some have never been made.", "series": ["Loss of nPr from MH(nPr) as a radical, in the gas", "Loss of X from TeHX as a radical, in the gas", "Loss of nPr from Te(nPr)Z as a radical, in the gas"], "method": {"program": "The DFT code, in Gaussian basis sets, with all electrons and scalar relativity (X2C).", "structures": "Shapes, conformers and spins were searched with the learned potential OrbMol-v2. The lowest few of each spin were then relaxed in PBE0-D3(BJ), which also gave the harmonic vibrations. That used x2c-TZVPPall on C and H, and the energies' basis on other atoms.", "energies": "Single points on those structures, each with a search for lower electronic states, in x2c-TZVPPall (quadruple zeta from K on) with added diffuse functions, and with no counterpoise correction. Open shells are unrestricted, and so is a singlet where that lowers it. Each species has the spin that is lowest in ωB97M-V, which is the main method. ωB97M(2) is a double hybrid.", "CCSD(T)": "On restricted Hartree–Fock orbitals, in x2c-TZVPPall, plus MP2's change on going to x2c-QZVPPall with added diffuse functions. Hf to Hg instead have cc-pwCVTZ-PP and cc-pwCVQZ-PP, with core potentials. The valence is correlated, with any shells just under it, and the rest is frozen. It isn't extrapolated to a complete basis.", "thermal_terms": "An ideal gas at 1 bar, of rigid rotors with PBE0-D3(BJ)'s unscaled harmonic vibrations. The entropy of modes under about 100 cm⁻¹ is damped by Grimme's formula. Only one conformer counts, so entropies and free energies of floppy molecules are rough. All the methods share these terms, and the spin–orbit shift.", "charges_and_bond_orders": "Intrinsic charges and spin populations come from the DFT code's own form of intrinsic atomic orbitals, and bond orders are Wiberg–Mayer indices in similar orbitals.", "spin_orbit_coupling": "Its shift is that of self-consistent two-component PBE0, in a triple-zeta basis with spin–orbit core potentials on heavy atoms. A light degenerate radical has its first-order lowering instead, and a free F, Cl or Br atom has its hydride's shift plus that lowering (an atom's from the DFT code's built-in PBE atom)."}, "check_against_measurements": "On 36 measured main-group bond enthalpies (nearly all to H, halogens or alkyls, and none of them to Ga or In), ωB97M-V is off by a mean of 10 kJ/mol (3.1%), and passes the marks that were set beforehand. Its changes between like molecules are 18% off, and 40 of the 40 clear ones have the right sign. The other methods' mean errors are PBE0-D3(BJ) 4.7% on 39, r²SCAN-D4 5.4% on 39, ωB97M(2) 3.3%, CCSD(T) 3.3% on 38. Cases that the two ωB97M functionals were probably fitted to don't count for those.", "check_of_the_search": "Of 139 random reactions that were searched again, with 2.5 times the effort and other random starts, 0 of 263 species and 2 of 32 saddles came out over 4 kJ/mol lower. The largest fall in a barrier was 41 kJ/mol (13%). The reaction enthalpies moved by a mean of 0.1 kJ/mol (0.04%). That leaves out 1 whose repeat hadn't ended.", "doubts": ["TeH has a degenerate ground state, whose spin–orbit lowering (about 22 kJ/mol to first order) is treated only roughly, and may be missed in part or wholly. Every method shares that error."], "products_less_reactants": {"enthalpy_at_298_K_kJ_per_mol": {"ωB97M-V": 210.0, "PBE0-D3(BJ)": 211.5, "r²SCAN-D4": 194.5, "ωB97M(2)": 221.3, "CCSD(T)": 218.2}, "agreement": "The 5 values agree on its sign. They span 27 kJ/mol, or 13% of ωB97M-V's.", "its_parts_kJ_per_mol": {"ωB97M-V electronic energy": 248.8, "spin–orbit shift": -24.6, "PBE0-D3(BJ) zero-point energy": -19.5, "heating to 298 K": 5.3}, "PBE0-D3(BJ)_entropy_at_298_K_J_per_mol_K": 158, "ωB97M-V_Gibbs_energy_at_1_bar_kJ_per_mol": {"298 K": 163, "500 K": 131, "700 K": 99}, "D3(BJ)_dispersion's_part_of_PBE0's_value_kJ_per_mol": 10.4}, "the_broken_bond_in_PBE0-D3(BJ)": {"ligand": "nPr", "distances_Å": {"Te–C": 2.157}, "bond_order": 0.98, "relaxed_force_constant_N_per_m": 199, "ligand's_intrinsic_charge_e": -0.09, "ligand's_Bader_charge_e": -0.16, "electronic_energy_to_part_the_unrelaxed_fragments_kJ_per_mol": 277, "their_relaxation_afterwards_kJ_per_mol": {"the rest": 0, "the ligand": -27}}, "ceilings_on_the_rate": {"method": "A rough ceiling, as no path was searched: the equilibrium constant, times the rate at which the two products would rejoin if every collision of hard spheres 5 Å across did so, and at most kT/h. A barrier to rejoining, a change of spin or the need to line up makes the real rate lower, perhaps by powers of ten. It's the forward rate alone, in the high-pressure limit, so a small molecule at a reactor's pressure can be far slower, and a surface far faster. The rates aren't checked against measurements, and an error of 10 kJ/mol changes one 8-fold at 300 °C. The methods share their entropies, whose error can be tenfold too, and isn't in the spread.", "200 °C": {"log10_of_the_rate_per_s": {"ωB97M-V": -5.1, "PBE0-D3(BJ)": -5.3, "r²SCAN-D4": -3.4, "ωB97M(2)": -6.4, "CCSD(T)": -6.0}, "spread_across_methods_in_powers_of_ten": 3.0, "in_ωB97M-V": {"set_by": "the products' parting", "ΔH_kJ_per_mol": 211, "log10_of_the_prefactor_of_exp(−ΔH/RT)_per_s": 18.1}}, "300 °C": {"log10_of_the_rate_per_s": {"ωB97M-V": -1.1, "PBE0-D3(BJ)": -1.2, "r²SCAN-D4": 0.3, "ωB97M(2)": -2.1, "CCSD(T)": -1.8}, "spread_across_methods_in_powers_of_ten": 2.4, "in_ωB97M-V": {"set_by": "the products' parting", "ΔH_kJ_per_mol": 211, "log10_of_the_prefactor_of_exp(−ΔH/RT)_per_s": 18.1}}, "400 °C": {"log10_of_the_rate_per_s": {"ωB97M-V": 1.7, "PBE0-D3(BJ)": 1.6, "r²SCAN-D4": 2.9, "ωB97M(2)": 0.8, "CCSD(T)": 1.1}, "spread_across_methods_in_powers_of_ten": 2.1, "in_ωB97M-V": {"set_by": "the products' parting", "ΔH_kJ_per_mol": 210, "log10_of_the_prefactor_of_exp(−ΔH/RT)_per_s": 18.0}}}, "species": [{"species": "TeH(nPr)", "name": "hydrido(propyl)tellurium", "formula": "C3H8Te", "spin": "singlet", "starts_relaxed": {"by the learned potential": 32, "by DFT, until clearly higher": 3}, "in_PBE0-D3(BJ)": {"bonds_to_the_centre": [{"ligand": "H", "count": 1, "distances_Å": {"Te–H": 1.658}, "bond_order": 0.99, "relaxed_force_constant_N_per_m": 272, "ligand's_intrinsic_charge_e": -0.03}, {"ligand": "nPr", "count": 1, "distances_Å": {"Te–C": 2.157}, "bond_order": 0.98, "relaxed_force_constant_N_per_m": 199, "ligand's_intrinsic_charge_e": -0.09}], "angles_degrees": {"C–Te–H": [95]}, "centre's_charge_e": {"intrinsic": 0.12, "Bader": 0.39}, "dipole_moment_D": 1.47, "highest_filled_level_eV": -6.08, "orbital_gap_eV": 5.4, "zero_point_energy_kJ_per_mol": 264.0, "entropy_at_298_K_J_per_mol_K": 342, "strongest_harmonic_infrared_bands_[cm⁻¹,km/mol]": [[1220, 22], [2148, 45], [3024, 31], [3116, 25], [3127, 26]], "atoms_Å": "Te 0.000 0.000 0.000; H -1.017 -1.304 -0.120; C -3.369 0.826 -0.919; C -2.240 1.785 -1.244; C -0.935 1.101 -1.601; H -3.547 0.134 -1.746; H -4.299 1.363 -0.727; H -3.136 0.234 -0.032; H -2.076 2.463 -0.403; H -2.530 2.412 -2.096; H -0.171 1.823 -1.891; H -1.054 0.398 -2.426"}}, {"species": "TeH", "name": "tellurium monohydride", "formula": "HTe", "spin": "doublet", "⟨S²⟩_in_ωB97M-V": 0.753, "starts_relaxed": {"by the learned potential": 8, "by DFT, until clearly higher": 1}, "in_PBE0-D3(BJ)": {"bonds_to_the_centre": [{"ligand": "H", "count": 1, "distances_Å": {"Te–H": 1.659}, "bond_order": 1.0, "relaxed_force_constant_N_per_m": 273, "ligand's_intrinsic_charge_e": 0.0}], "centre's_charge_e": {"intrinsic": 0.0, "Bader": 0.21}, "centre's_intrinsic_spin_population": 1.03, "dipole_moment_D": 0.15, "highest_filled_level_eV": -6.45, "orbital_gap_eV": 2.22, "zero_point_energy_kJ_per_mol": 12.9, "entropy_at_298_K_J_per_mol_K": 213, "strongest_harmonic_infrared_bands_[cm⁻¹,km/mol]": [[2153, 36]], "atoms_Å": "Te 0.000 0.000 0.000; H -0.089 0.366 1.616"}}, {"species": "nPr", "name": "propyl radical", "formula": "C3H7", "smiles": "[CH2]CC", "spin": "doublet", "⟨S²⟩_in_ωB97M-V": 0.753}], "run_times": ["search over shapes, conformers and spins, with the learned potential OrbMol-v2, 3 runs (2 to 12 atoms): 10 to 68 s each on 4 vCPUs (AMD EPYC).", "PBE0-D3(BJ) relaxations and vibrations, in the DFT code, 3 runs (2 to 12 atoms): 12 to 185 s each on 4 vCPUs (AMD EPYC).", "single points in four functionals, with PBE0's charges and bond orders, in the DFT code, 3 runs (2 to 12 atoms): 10 to 94 s each on 4 vCPUs (AMD EPYC).", "PBE0 single points without and with spin–orbit coupling, in the DFT code, 3 runs (2 to 12 atoms): 4 to 13 s each on 4 vCPUs (AMD EPYC).", "CCSD(T) in a triple-zeta basis, and MP2 in a quadruple-zeta one, in the DFT code (12 atoms): 38 s on 16 vCPUs (AMD EPYC).", "CCSD(T) in a triple-zeta basis, and MP2 in a quadruple-zeta one, in the DFT code (2 atoms): 5 s on 4 vCPUs (AMD EPYC).", "CCSD(T) in a triple-zeta basis, and MP2 in a quadruple-zeta one, in the DFT code (10 atoms): 22 s on 8 vCPUs (AMD EPYC).", "PBE0-D3(BJ) single points of the two unrelaxed fragments, in the DFT code (2 atoms): 7 s on 4 vCPUs (AMD EPYC)."]}